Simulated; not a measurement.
{"material": "Fm-3m Th(111) on Pnnm Pd₂B(110)", "family": "joints between two conductors", "design": {"substrate": "Pd2B", "film": "Th", "fit": 1}, "method": "One abrupt interface between two stoichiometric slabs in vacuum, at 0 K, with the film strained to the substrate. Indices are on the axes of each space group's standard setting. Each crystal was relaxed beforehand in r²SCAN+rVV10 in VASP. The learned potential PET-MAD ranked its faces and endings, and with D3 chose the arrangement, and but for magnetic metals and some other magnets set the film's thinning and inner displacements and each slab's far face, which DFT holds as they are. r²SCAN+rVV10 in our DFT code (PAW, 480 eV, dipole correction) relaxed up to 6 Å on each side of the interface, and the same atoms of each slab alone, for up to three pairs of endings. The values are those of the pair with the highest work of separation less the cost of its two cuts, which is the potential's less what the bare slabs gain in DFT.", "check_against_measurements": {"summary": "The works were compared with published values for 30 pairs. The 6 pairs of solid elements, whose values rest on estimated surface energies, were 0.27 J/m² off (root mean square), but the 24 of a metal on a carbide, nitride or boride, mostly measured as liquid drops and then raised by 28% (the median by which the solid metals' calculated surface energies exceed their liquids' measured surface tensions), were 1.3 J/m² too high on average, and their differences hardly beat predicting none (1.15 against 1.26 J/m²). The work functions of 41 faces, nearly all of elements, were 0.31 eV off, and 0.11 eV too low on average. Works between other compounds, and the distance, are unchecked. About a fifth of the library was added after this comparison: most of its magnets, ordered alloys and semimetals, every crystal of over 24 atoms, and those with Pr, Nd or a noble gas.", "properties": {"work of separation": {"bar": "missed, with an error in a change of 1.18 J/m², against a bar of 0.45 and 1.44 for predicting no change", "least_change_taken_as_resolved": "1.45 J/m²"}, "contact potential": {"bar": "missed, with an error in a change of 0.41 eV, against a bar of 0.30 and 0.82 for predicting no change", "least_change_taken_as_resolved": "0.45 eV"}}}, "warnings": ["Nothing tests how far the two crystals would react in time, or whether this interface could be grown. Other faces, endings or oxygen contents can give very different values."], "substrate": {"formula": "Pd2B", "space_group": "Pnnm", "lattice_lengths_A": [4.702, 5.133, 3.137], "face": "(110)", "cells_in_the_ending": 1, "outer_planes_before_relaxing": "Pd, Pd at 1.1 Å, B₂ at 1.4 Å, Pd at 1.7 Å", "on_the_relaxed_bare_face": "each element's outermost atom lies at a depth of 0.0 Å for Pd and 1.2 Å for B", "bare_work_function_eV": 4.38}, "film": {"formula": "Th", "space_group": "Fm-3m", "lattice_lengths_A": [5.022, 5.022, 5.022], "face": "(111)", "cells_in_the_ending": 1, "outer_planes_before_relaxing": "Th, Th at 2.9 Å", "note": "The lattice lengths are the unstrained crystal's, and the bare levels the strained film's.", "bare_work_function_eV": 3.72}, "fit": "4 cells of Th(111) on 2 of Pd₂B(110), with [1-21] along [001], in 43.7 Å² and 64 atoms; the film is strained by +2.0% and −2.0% in the plane and +0.5% along its normal", "values": {"work_of_separation_J_per_m2": 3.0, "shortest_distance_across_A": 2.89, "contact_potential_eV": -0.66}, "standard_errors": {}, "definitions": {"work_of_separation_J_per_m2": "The energy to part the interface into two relaxed slabs, with the film still strained.", "shortest_distance_across_A": "The shortest distance between an atom of the substrate and one of the film.", "contact_potential_eV": "The film's work function less the substrate's, on the bare faces that join."}, "search": ["the learned potential PET-MAD, with D3's dispersion, relaxed 32 placings, and has a work of separation of 3.26 J/m² for this one", "Pd₂B ends, before relaxing and in one cell of its face, in Pd, Pd at 1.1 Å, B₂ at 1.4 Å, Pd at 1.7 Å"], "other_endings": [], "bonding": "shortest distance across 2.89 Å (Th–Pd, the film's atom first); contacts within 1.17 times their covalent radii and 0.7 Å of both atoms' shortest: Th–Pd 32.1 per nm² at 2.89–3.46 Å, Th–B 9.2 per nm² at 3.22–3.35 Å", "structure": {"cell_A": [[6.274, 0.0, 0.0], [0.0, 6.961, 0.0], [0.0, 0.0, 38.4]], "symbols": "Pd Pd B B Pd Pd Pd Pd B B Pd Pd Pd Pd B B Pd Pd Pd Pd B B Pd Pd Pd Pd B B Pd Pd Pd Pd B B Pd Pd Pd Pd B B Pd Pd Pd Pd B B Pd Pd Th Th Th Th Th Th Th Th Th Th Th Th Th Th Th Th", "substrate_atoms": 48, "positions_from_the_learned_potential_A": [[6.27, 6.24, 7.51], [1.57, 3.93, 8.5], [6.27, 2.57, 8.74], [1.57, 6.07, 8.8], [1.57, 1.24, 9.08], [0.0, 5.86, 10.23], [6.27, 3.07, 10.86], [1.57, 0.76, 11.93], [6.27, 6.35, 12.26], [1.57, 2.87, 12.25], [1.57, 4.98, 12.57], [0.0, 2.68, 13.64], [0.0, 6.85, 14.32], [1.57, 4.58, 15.37], [6.27, 3.21, 15.66], [1.57, 6.69, 15.74], [1.57, 1.84, 16.09], [6.26, 6.58, 17.13], [6.27, 3.73, 17.7], [1.58, 1.33, 19.54], [6.26, 0.05, 19.3], [1.56, 3.41, 19.06], [1.56, 5.55, 19.21], [6.22, 3.41, 20.46], [3.14, 6.24, 7.51], [4.7, 3.93, 8.5], [3.13, 2.57, 8.74], [4.7, 6.07, 8.8], [4.7, 1.24, 9.08], [3.14, 5.86, 10.23], [3.14, 3.07, 10.86], [4.71, 0.76, 11.93], [3.14, 6.35, 12.26], [4.7, 2.87, 12.25], [4.71, 4.98, 12.57], [3.14, 2.68, 13.64], [3.14, 6.85, 14.32], [4.7, 4.58, 15.34], [3.13, 3.21, 15.66], [4.7, 6.68, 15.72], [4.7, 1.85, 16.01], [3.15, 6.57, 17.13], [3.13, 3.73, 17.69], [4.69, 1.43, 18.88], [3.15, 0.01, 19.31], [4.7, 3.56, 19.01], [4.72, 5.67, 19.61], [3.17, 3.48, 20.46], [0.74, 0.38, 30.89], [2.39, 4.39, 28.07], [3.69, 2.63, 25.31], [1.61, 2.48, 22.74], [0.74, 3.87, 30.89], [2.39, 0.91, 28.07], [3.47, 6.22, 25.17], [1.59, 5.99, 22.02], [3.88, 2.13, 30.89], [5.53, 6.13, 28.07], [0.55, 4.33, 25.33], [4.76, 4.56, 22.74], [3.88, 5.61, 30.89], [5.53, 2.65, 28.07], [0.32, 0.75, 25.14], [4.71, 1.03, 21.9]], "relaxed_positions_A": [[6.27, 6.24, 7.51], [1.57, 3.93, 8.5], [6.27, 2.57, 8.74], [1.57, 6.07, 8.8], [1.57, 1.24, 9.08], [0.0, 5.86, 10.23], [6.27, 3.07, 10.86], [1.57, 0.76, 11.93], [6.27, 6.35, 12.26], [1.57, 2.87, 12.25], [1.57, 4.98, 12.57], [0.0, 2.68, 13.64], [0.0, 6.85, 14.32], [1.56, 4.57, 15.42], [6.27, 3.17, 15.66], [1.57, 6.67, 15.74], [1.57, 1.8, 16.04], [6.26, 6.56, 17.14], [6.26, 3.62, 17.71], [1.61, 1.22, 19.61], [6.28, -0.03, 19.32], [1.56, 3.3, 19.02], [1.56, 5.46, 19.16], [6.25, 3.3, 20.47], [3.14, 6.24, 7.51], [4.7, 3.93, 8.5], [3.13, 2.57, 8.74], [4.7, 6.07, 8.8], [4.7, 1.24, 9.08], [3.14, 5.86, 10.23], [3.14, 3.07, 10.86], [4.71, 0.76, 11.93], [3.14, 6.35, 12.26], [4.7, 2.87, 12.25], [4.71, 4.98, 12.57], [3.14, 2.68, 13.64], [3.14, 6.85, 14.32], [4.7, 4.56, 15.36], [3.13, 3.18, 15.66], [4.71, 6.65, 15.73], [4.7, 1.8, 15.97], [3.15, 6.56, 17.14], [3.14, 3.61, 17.71], [4.7, 1.33, 18.91], [3.17, -0.09, 19.33], [4.7, 3.49, 19.04], [4.74, 5.59, 19.65], [3.13, 3.45, 20.48], [0.91, 0.31, 31.09], [2.56, 4.31, 28.28], [3.57, 2.49, 25.45], [1.65, 2.41, 22.73], [0.91, 3.79, 31.09], [2.56, 0.83, 28.28], [3.54, 6.09, 25.28], [1.6, 5.9, 22.07], [4.05, 2.05, 31.09], [5.7, 6.05, 28.28], [0.43, 4.29, 25.47], [4.79, 4.39, 22.73], [4.05, 5.53, 31.09], [5.7, 2.57, 28.28], [0.41, 0.71, 25.28], [4.73, 0.94, 21.96]], "largest_force_eV_per_A": 0.069}, "run_times": ["structure search with the learned potential PET-MAD and D3 (64 atoms): 110 s on 16 vCPUs (AMD EPYC).", "r²SCAN+rVV10 relaxation of a slab in our DFT code, 2 runs (48 to 64 atoms): 46 to 223 s each on 16 vCPUs (AMD EPYC).", "r²SCAN+rVV10 single point of a slab in our DFT code, 2 runs (48 to 64 atoms): 67 to 230 s each on 16 vCPUs (AMD EPYC).", "r²SCAN+rVV10 relaxation of a slab in our DFT code (16 atoms): 158 s on 16 vCPUs (AMD EPYC).", "r²SCAN+rVV10 single point of a slab in our DFT code (16 atoms): 91 s on 16 vCPUs (Intel Xeon)."]}